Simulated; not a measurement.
{"formula": "C15H13N3O4", "space_group": "P2_1", "property": "relaxed structure and formation energy", "method": {"name": "r²SCAN+rVV10", "program": "dft", "known_error": "On molecular and organic crystals with hydrogen in our tests, none with a Hubbard U, it put 14 formation energies 0.1 eV per atom below their measured enthalpies, and made volumes 5% too small, on average. Its competing phases and elements may have used any of our builds. Put on one zero, their energies agreed within 0.13 meV per atom in nine of ten, but about one magnetic run in fifty ended in another state."}, "notes": ["The hull is built from a list of measured and predicted phases of these elements, in the same method. Most of those were relaxed by a learned potential and then loosely by DFT, which in a few left the potential's cell as it was.", "The formation energy leaves out zero-point energy, which matters with so much hydrogen, and in our tests those of compounds rich in N–H bonds lay 0.06 to 0.19 eV per atom below their measured enthalpies.", "The cohesive energy is relative to free atoms, and not to free molecules.", "An organic compound can lie far above the hull and still keep, since its bonds change only over high barriers.", "The groups are judged by their atoms' distances, and leave out bonds to metals.", "A label such as C1 counts that element's sites, in the structure's order.", "The formation energy is relative to graphite, H₂ molecules, O₂ molecules and N₂ molecules.", "Our list of phases has no other structure of this formula, so none was compared."], "caution": "Some of these results are doubtful; see the notes after them.", "values": {"formation_energy_eV_per_atom": -0.116, "energy_above_hull_meV_per_atom": 341, "cohesive_energy_eV_per_atom": 5.02, "band_gap_eV": 1.75, "gap_is_direct": false, "least_direct_gap_eV": 1.81, "density_g_per_cm3": 1.51, "volume_Å3_per_atom": 9.37, "magnetic_order": "none", "covalent_groups_of_non_metals_per_formula_unit": {"C15H13N3O4": 1}, "dimensions_of_bonding": 0, "is_polar": true, "nearest_neighbours_Å": {"H–N": 1.03, "C–H": 1.08, "O–N": 1.22, "C–O": 1.23, "C–N": 1.28, "C–C": 1.38}, "neighbours": {"C1, C2, C3, C5, C7, C8, C9 and C13": "1 H at 1.08 to 1.09 Å and 2 C at 1.38 to 1.40 Å (C–C–C 118 to 121°)", "C4 and C12": "3 C at 1.40 to 1.48 Å", "C6": "1 O at 1.35 Å and 2 C at 1.40 Å", "C10": "1 H at 1.09 Å, 1 N at 1.28 Å and 1 C at 1.46 Å (N–C–C 119°)", "C11": "2 C at 1.38 and 1.39 Å and 1 N at 1.46 Å", "C14": "3 H at 1.09 Å and 1 O at 1.43 Å", "C15": "1 O at 1.23 Å, 1 N at 1.37 Å and 1 C at 1.48 Å", "H1, H2, H3, H4, H5, H6, H7, H8, H9, H10, H11 and H13": "1 C at 1.08 to 1.09 Å", "H12": "1 N at 1.03 Å, facing 1 O at 1.88 Å (N–H···O 152°)", "O1": "2 C at 1.35 and 1.43 Å (118° apart)", "O2 and O3": "1 N at 1.22 to 1.23 Å", "O4": "1 C at 1.23 Å", "N1": "1 C at 1.28 Å and 1 N at 1.35 Å (C–N–N 116°)", "N2": "2 O at 1.22 and 1.23 Å (124° apart) and 1 C at 1.46 Å", "N3": "1 H at 1.03 Å, 1 N at 1.35 Å and 1 C at 1.37 Å (N–N–C 119°)"}, "lowest_mixture_of_other_formulas": [{"formula": "C", "share_of_atoms": 0.4}, {"formula": "(NH4)2CO3·H2O", "space_group": "Pnma", "share_of_atoms": 0.243, "formation_energy_eV_per_atom": -0.855, "structure_is_from": "OQMD"}, {"formula": "NH3·H2O", "space_group": "Pbca", "share_of_atoms": 0.2, "formation_energy_eV_per_atom": -0.675}, {"formula": "NH4CH2O2N", "space_group": "Ibam", "share_of_atoms": 0.157, "formation_energy_eV_per_atom": -0.731, "structure_is_from": "the Materials Project"}], "energy_above_that_mixture_meV_per_atom": 341}, "structure": {"cell": {"a": 6.694, "b": 4.797, "c": 20.485, "beta": 93.93}, "sites": [["C", "2a", 0.0301, -0.0168, 0.0711], ["C", "2a", 0.015, 0.971, 0.5853], ["C", "2a", 0.0524, 0.8431, 0.8521], ["C", "2a", 0.054, 0.8019, 0.6406], ["C", "2a", 0.0805, 0.0899, 0.3466], ["C", "2a", 0.1003, 0.6898, 0.909], ["C", "2a", 0.1262, 0.2876, 0.1842], ["C", "2a", 0.1533, 0.4268, 0.457], ["C", "2a", 0.2045, 0.9268, 0.1082], ["C", "2a", 0.2318, 0.8511, 0.6841], ["C", "2a", 0.2496, 0.0559, 0.3886], ["C", "2a", 0.256, 0.0783, 0.1654], ["C", "2a", 0.2894, 0.2193, 0.444], ["C", "2a", 0.3987, 0.9487, 0.9343], ["C", "2a", 0.4432, 1, 0.2034], ["H", "2a", 0.0099, 0.3687, 0.9735], ["H", "2a", 0.0546, 0.9587, 0.3039], ["H", "2a", 0.1201, 0.1353, 0.5758], ["H", "2a", 0.1516, 1.0038, 0.8359], ["H", "2a", 0.1618, 0.4075, 0.2284], ["H", "2a", 0.1798, 0.5561, 0.5002], ["H", "2a", 0.3036, 0.7638, 0.0935], ["H", "2a", 0.296, 1.0603, 0.6863], ["H", "2a", 0.3199, 0.1484, 0.9348], ["H", "2a", 0.4226, 0.1842, 0.4758], ["H", "2a", 0.459, 0.9207, 0.8867], ["H", "2a", 0.4857, 0.4089, 0.2359], ["H", "2a", 0.4809, 0.445, 0.0272], ["O", "2a", 0.2681, 0.7248, 0.9487], ["O", "2a", 0.3491, 0.6833, 0.3276], ["O", "2a", 0.456, 0.313, 0.5893], ["O", "2a", 0.4817, 0.2664, 0.8001], ["N", "2a", 0.3079, 0.6463, 0.7177], ["N", "2a", 0.391, 0.8364, 0.3743], ["N", "2a", 0.4723, 0.7049, 0.7573]], "relaxed_in": "r²SCAN+rVV10", "before_relaxation": {"source": "a measured one from the Crystallography Open Database", "space_group": "P2_1", "cell": {"a": 6.847, "b": 4.827, "c": 21.414, "beta": 96.7}, "sites": [["C", "2a", 0.0237, 0, 0.0722], ["C", "2a", 0.0242, 0.9347, 0.5872], ["C", "2a", 0.0529, 0.8323, 0.8516], ["C", "2a", 0.0608, 0.7743, 0.641], ["C", "2a", 0.0745, 0.0712, 0.3471], ["C", "2a", 0.1014, 0.6977, 0.9085], ["C", "2a", 0.122, 0.2682, 0.1846], ["C", "2a", 0.1424, 0.3928, 0.455], ["C", "2a", 0.1943, 0.9318, 0.1088], ["C", "2a", 0.2391, 0.8215, 0.6849], ["C", "2a", 0.2401, 0.0374, 0.3889], ["C", "2a", 0.2471, 0.0671, 0.1657], ["C", "2a", 0.2771, 0.1926, 0.4431], ["C", "2a", 0.3987, 0.9537, 0.9323], ["C", "2a", 0.4333, 0.9837, 0.2041], ["H", "2a", 0.0081, 0.4118, 0.9663], ["H", "2a", 0.0529, 0.9606, 0.3113], ["H", "2a", 0.1129, 0.0727, 0.5793], ["H", "2a", 0.1371, 0.9645, 0.838], ["H", "2a", 0.1562, 0.3618, 0.2222], ["H", "2a", 0.1636, 0.4996, 0.4913], ["H", "2a", 0.2753, 0.7943, 0.0956], ["H", "2a", 0.2982, 0.9952, 0.6879], ["H", "2a", 0.3308, 0.1278, 0.928], ["H", "2a", 0.3899, 0.163, 0.4709], ["H", "2a", 0.4465, 0.9067, 0.8933], ["H", "2a", 0.485, 0.3626, 0.2371], ["H", "2a", 0.4925, 0.4679, 0.0352], ["O", "2a", 0.2677, 0.7445, 0.9485], ["O", "2a", 0.3433, 0.6767, 0.3301], ["O", "2a", 0.465, 0.3061, 0.5882], ["O", "2a", 0.4986, 0.2502, 0.7983], ["N", "2a", 0.3115, 0.6229, 0.7188], ["N", "2a", 0.3833, 0.8262, 0.3757], ["N", "2a", 0.4792, 0.6841, 0.7584]]}}, "measured": ["Measured at 298 K: a = 6.847 Å, b = 4.827 Å, c = 21.414 Å and β = 96.70° (Hou and Bi, Acta Crystallographica E, 2012; COD 2235250). The relaxed volume is 6.6% smaller. In the measured cell, the relaxed fractional coordinates put every atom but H within 0.16 Å of its measured place, and every H within 0.31 Å. A measured place of H is often rough, above all where it was found with X-rays, which hardly see H and put it too near the atom that it is bonded to."], "notes_on_the_results": {"notes": ["DFT reaches this structure both by itself and after a learned potential has taken the relaxation's first steps. No distortion of lower symmetry was looked for, except any that an order of spins or orbitals brings, so the crystal may be unstable against one.", "Its volume ends 7% smaller than in the measured structure from which it began. The calculation leaves out thermal and zero-point expansion.", "The strongest bonds, judged by their lengths, form separate C₁₅H₁₃O₄N₃ groups, and the shortest contact between those is H–O at 1.88 Å. Between atoms other than H it is O–N at 2.83 Å.", "No moments survive from a start with parallel spins.", "The band gap is indirect, from the zone-boundary point k = (0.5, 0, 0) to the zone-boundary point k = (0, 0.5, 0.5). The least direct gap lies at the zone-boundary point k = (0.5, 0, 0). Here k is in the reciprocal axes of the conventional cell.", "In our tests on crystals of molecules, so narrow a gap in r²SCAN+rVV10 was typically 25 to 40% narrower than HSE06's, which may itself be too narrow."]}, "run_times": {"relaxation_and_ground_state": ["The learned potential PET-MAD, first guess at the structure, which DFT may not use (70 atoms): 50 s on 4 vCPUs (AMD EPYC).", "r²SCAN+rVV10 single point, 2 runs (70 atoms, 18 k-points, spin-polarised): 46 to 51 s each on 16 vCPUs (Intel Xeon).", "r²SCAN+rVV10 relaxation, 4 runs (70 atoms): from 22 s (16 k-points, 2 steps) to 71 s (18 k-points, 15 steps) on 16 vCPUs (Intel Xeon), summing to 3.4 min.", "r²SCAN+rVV10 single point with band energies, 2 runs (70 atoms, 16 k-points): 39 s (bands at 48 k-points) and 45 s (bands at 26 k-points) on 16 vCPUs (Intel Xeon).", "Together these used 1.8 vCPU-hours."]}}